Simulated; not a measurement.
{"formula": "K3Cu3P2", "space_group": "R-3m", "property": "infrared spectrum", "method": {"name": "r²SCAN, from the harmonic vibrations at Γ and the Born charges", "program": "dft", "known_error": "In our tests of r²SCAN on 200 measured infrared and Raman lines of 41 crystals, half of the frequencies were within 1.6% and nine in ten within 7%, soft ones worst, but no intensity was compared with a measurement."}, "notes": ["Only a few kinds of bond are examined in naming a mode's motion, so it may also stretch others.", "The lines are at their harmonic, transverse frequencies. Stability away from Γ wasn't calculated. Intensities are areas, averaged over directions and for a mole of the formula as it's written. A relative one has the largest as 100, and is null where symmetry forbids the line. Brackets give the direction of the field that is absorbed. Only the main shares of the kinetic energy are given.", "The remaining notes are on the crystal's structure and ground state.", "The gap in r²SCAN is typically 20 to 30% too narrow, by our tests."], "values": {"infrared_active_lines": 9, "strongest_line_cm-1": 322, "its_intensity_km_per_mol": 426, "total_intensity_km_per_mol": 985, "highest_polar_longitudinal_frequency_cm-1": 384, "lines": [{"frequency_cm-1": 79, "symmetry": "A2u (∥ c)", "relative_intensity": 13, "raman_active": false, "kinetic_energy": "K 71%, Cu 20%"}, {"frequency_cm-1": 84, "symmetry": "Eu (⊥ c)", "relative_intensity": 27, "raman_active": false, "kinetic_energy": "K 79%, Cu 18%"}, {"frequency_cm-1": 87, "symmetry": "Eu (⊥ c)", "relative_intensity": 4, "raman_active": false, "kinetic_energy": "Cu 92%"}, {"frequency_cm-1": 95, "symmetry": "A2u (∥ c)", "relative_intensity": 4, "raman_active": false, "kinetic_energy": "Cu 69%, K 27%"}, {"frequency_cm-1": 117, "symmetry": "A1u", "relative_intensity": null, "raman_active": false, "kinetic_energy": "Cu 100%"}, {"frequency_cm-1": 120, "symmetry": "A2u (∥ c)", "relative_intensity": 27, "raman_active": false, "kinetic_energy": "K 70%, Cu 19%"}, {"frequency_cm-1": 124, "symmetry": "Eu (⊥ c)", "relative_intensity": 0, "raman_active": false, "kinetic_energy": "Cu 80%, P 19%"}, {"frequency_cm-1": 127, "symmetry": "Eg", "relative_intensity": null, "raman_active": true, "kinetic_energy": "K 97%"}, {"frequency_cm-1": 140, "symmetry": "A1g", "relative_intensity": null, "raman_active": true, "kinetic_energy": "K 100%"}, {"frequency_cm-1": 147, "symmetry": "Eu (⊥ c)", "relative_intensity": 18, "raman_active": false, "kinetic_energy": "K 81%, Cu 16%"}, {"frequency_cm-1": 263, "symmetry": "Eg", "relative_intensity": null, "raman_active": true, "kinetic_energy": "P 97%", "motion": "stretches Cu–P"}, {"frequency_cm-1": 322, "symmetry": "Eu (⊥ c)", "relative_intensity": 100, "raman_active": false, "kinetic_energy": "P 58%, Cu 42%", "motion": "stretches Cu–P"}, {"frequency_cm-1": 331, "symmetry": "A1g", "relative_intensity": null, "raman_active": true, "kinetic_energy": "P 100%", "motion": "stretches Cu–P"}, {"frequency_cm-1": 371, "symmetry": "A2u (∥ c)", "relative_intensity": 37, "raman_active": false, "kinetic_energy": "P 59%, Cu 41%", "motion": "stretches Cu–P"}]}, "structure": {"cell": {"a": 5.674, "c": 19.913}, "sites": [["K", "3a", 0, 0, 0], ["K", "6c", 0, 0, 0.4084], ["Cu", "9d", 0.5, 0, 0.5], ["P", "6c", 0, 0, 0.243]], "relaxed_in": "r²SCAN", "starting_structure": "a measured one from the Crystallography Open Database"}, "ground_state": {"method": "r²SCAN", "program": "dft", "energy_above_hull_meV_per_atom": 0, "magnetic_order": "none"}, "notes_on_the_results": {"notes": ["By symmetry, the optical modes are 2A1g + 2Eg, seen in Raman spectra alone; 4A2u + 5Eu, seen in infrared spectra alone; and A1u, seen in neither.", "The Born charges, as means over directions and each element's atoms, are 1.14 for K, 0.04 for Cu and −1.77 for P. A line's dipole needn't follow from the mean Born charges, since their principal values run from 1.05 to 1.61 for K and from −0.56 to 1.16 for Cu."]}, "run_times": {"this_property": ["r²SCAN DFPT Γ-point phonons, permittivity and Born charges with their ground state (8 atoms, 108 k-points, further k-points of its own for the field's response): 28 s on 16 vCPUs (AMD EPYC)."]}}